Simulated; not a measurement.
{"material": "Nb(110) on Si-ended CoSi(111) (FeSi structure)", "family": "metal films on ceramics with which they would react", "design": {"metal": "Nb(110)", "substrate": "CoSi(111):Si"}, "interface": "Nb(110) on Si-ended CoSi(111) (FeSi structure)", "metal_structure": "bcc", "model": "A clean film on a clean face, at 0 K. It is strained to a common cell with at least six of its atoms to a layer, and never to a smaller one or a multiple of that, even where the two lattices match, so it usually meets the face at many different sites. The work of adhesion is the work to part them, or twice the metal's surface energy if that is less. The contact angle follows from it by the Young–Dupré equation.", "method": "r²SCAN+rVV10 with PAW at 450 eV, in the DFT code. The learned potential PET-MAD searched for the face's reconstruction and the film's placing, and DFT relaxed the lowest that it found, with the ceramic's lower half held and the film's outer layers rigid. There is no dipole correction. Each material's crystal and surface energy, and an insulator's band edges, were calculated once beforehand, and aren't among this design's timed runs.", "check_against_measurements": {"summary": "This method failed its check. On 45 pairs that would react, changes in the work of adhesion were 1.3 J/m² from those of liquid drops, mostly read at second hand, where 0.45 was allowed and predicting none gives 0.94. Under half of the large changes had the right sign. The drops' works were divided by 0.78, for temperature. A real drop lies on the products of its reaction, while this film lies on the unreacted crystal. The angle was not scored, and the height and any barrier are unchecked.", "properties": {}}, "warnings": ["This face's ending names its highest atoms, or an ionic crystal's highest cation, which needn't make up its whole outer plane."], "work_of_adhesion_J_per_m2": 4.42, "work_to_part_J_per_m2": 4.42, "work_to_part_before_sides_relax_J_per_m2": 4.99, "work_to_part_by_PET_MAD_J_per_m2": 3.87, "given_back_as_sides_relax_J_per_m2": {"film": 0.29, "ceramic": 0.28}, "contact_angle_degrees": 39, "metal_surface_energy_J_per_m2": 2.48, "ceramic_surface_energy_mean_of_both_faces_J_per_m2": 2.83, "first_layer_above_highest_ceramic_atom_angstrom": 1.63, "first_layer_to_nearest_ceramic_atom": {"Nb–Co": {"least_angstrom": 2.42, "mean_angstrom": 2.71, "film_atoms": 18, "film_atoms_near_the_least": 12, "near_means_within_angstrom": 0.35}, "Nb–Si": {"least_angstrom": 2.44, "mean_angstrom": 2.76, "film_atoms": 18, "film_atoms_near_the_least": 13, "near_means_within_angstrom": 0.35}}, "in_the_top_angstrom_of_a_cell_of_the_bare_face": "1 Si and 3 Co", "area_angstrom2": 132.7, "film_principal_strains": [-0.0009, -0.0395], "angle_as_laid_between_film_shortest_in_plane_bond_and_face_shortest_repeat_degrees": 0.0, "k_mesh": [3, 2, 1], "crystals": ["CoSi is indexed in P213, with a = 4.376 Å, as DFT relaxed it. It started from the Crystallography Open Database's entry 1010036, which PET-MAD relaxed first."], "structure_relaxed_by_PET_MAD": {"cell_angstrom": [[9.282, 5.359, 0.0], [-6.188, 10.718, 0.0], [0.0, 0.0, 29.423]], "elements": ["Co", "Co", "Co", "Co", "Si", "Si", "Si", "Si", "Si", "Si", "Si", "Si", "Si", "Si", "Si", "Si", "Co", "Co", "Co", "Co", "Co", "Co", "Co", "Co", "Co", "Co", "Co", "Co", "Si", "Si", "Si", "Si", "Co", "Co", "Co", "Co", "Si", "Si", "Si", "Si", "Si", "Si", "Si", "Si", "Si", "Si", "Si", "Si", "Co", "Co", "Co", "Co", "Co", "Co", "Co", "Co", "Co", "Co", "Co", "Co", "Si", "Si", "Si", "Si", "Co", "Co", "Co", "Co", "Si", "Si", "Si", "Si", "Si", "Si", "Si", "Si", "Si", "Si", "Si", "Si", "Co", "Co", "Co", "Co", "Co", "Co", "Co", "Co", "Co", "Co", "Co", "Co", "Si", "Si", "Si", "Si", "Co", "Co", "Co", "Co", "Si", "Si", "Si", "Si", "Si", "Si", "Si", "Si", "Si", "Si", "Si", "Si", "Co", "Co", "Co", "Co", "Co", "Co", "Co", "Co", "Co", "Co", "Co", "Co", "Si", "Si", "Si", "Si", "Nb", "Nb", "Nb", "Nb", "Nb", "Nb", "Nb", "Nb", "Nb", "Nb", "Nb", "Nb", "Nb", "Nb", "Nb", "Nb", "Nb", "Nb", "Nb", "Nb", "Nb", "Nb", "Nb", "Nb", "Nb", "Nb", "Nb", "Nb", "Nb", "Nb", "Nb", "Nb", "Nb", "Nb", "Nb", "Nb", "Nb", "Nb", "Nb", "Nb", "Nb", "Nb", "Nb", "Nb", "Nb", "Nb", "Nb", "Nb", "Nb", "Nb", "Nb", "Nb", "Nb", "Nb", "Nb", "Nb", "Nb", "Nb", "Nb", "Nb", "Nb", "Nb", "Nb", "Nb", "Nb", "Nb", "Nb", "Nb", "Nb", "Nb", "Nb", "Nb"], "positions_angstrom": [[3.093, 8.931, 5.5], [-3.095, 8.931, 5.5], [-0.001, 14.29, 5.5], [-0.001, 3.572, 5.5], [0.61, 5.624, 5.999], [3.705, 10.983, 5.999], [-2.484, 10.983, 5.999], [6.799, 5.624, 5.999], [1.01, 8.434, 5.998], [4.104, 13.793, 5.998], [4.104, 3.075, 5.998], [7.198, 8.434, 5.998], [-1.623, 7.375, 5.998], [1.471, 12.734, 5.998], [1.471, 2.016, 5.998], [4.565, 7.375, 5.998], [2.399, 6.751, 6.777], [-3.79, 6.751, 6.777], [-0.695, 12.11, 6.777], [-0.695, 1.392, 6.777], [5.328, 9.419, 6.777], [-0.86, 9.419, 6.777], [2.234, 14.778, 6.777], [2.234, 4.06, 6.777], [1.554, 10.622, 6.778], [-4.635, 10.622, 6.778], [4.648, 5.263, 6.778], [-1.54, 5.263, 6.778], [3.093, 8.931, 7.635], [-3.095, 8.931, 7.635], [-0.001, 14.29, 7.635], [-0.001, 3.572, 7.635], [-0.001, 7.145, 7.872], [3.094, 12.504, 7.872], [-3.095, 12.504, 7.872], [6.188, 7.145, 7.872], [0.58, 9.276, 8.521], [3.674, 14.635, 8.521], [3.674, 3.917, 8.521], [6.769, 9.276, 8.521], [-2.137, 6.582, 8.521], [0.957, 11.942, 8.521], [0.957, 1.223, 8.521], [4.052, 6.582, 8.521], [1.555, 5.576, 8.521], [4.649, 10.935, 8.521], [-1.539, 10.935, 8.521], [7.743, 5.576, 8.521], [2.446, 10.347, 9.318], [-3.742, 10.347, 9.318], [5.541, 4.988, 9.318], [-0.648, 4.988, 9.318], [2.192, 7.663, 9.318], [-3.996, 7.663, 9.318], [-0.902, 13.022, 9.318], [-0.902, 2.304, 9.318], [4.643, 8.785, 9.318], [-1.545, 8.785, 9.318], [1.549, 14.144, 9.318], [1.549, 3.426, 9.318], [0.0, 7.146, 10.128], [3.094, 12.505, 10.128], [3.094, 1.786, 10.128], [6.188, 7.146, 10.128], [-3.094, 5.359, 10.363], [0.0, 10.718, 10.363], [0.0, 0.0, 10.363], [3.094, 5.359, 10.363], [3.677, 7.474, 11.072], [-2.506, 7.46, 11.059], [0.581, 12.812, 11.07], [0.582, 2.106, 11.07], [4.067, 10.172, 11.083], [-2.12, 10.177, 11.069], [7.165, 4.813, 11.066], [0.983, 4.815, 11.072], [1.537, 9.158, 11.079], [-4.665, 9.154, 11.059], [4.618, 3.795, 11.066], [-1.559, 3.795, 11.074], [-0.65, 8.545, 11.846], [2.433, 13.893, 11.853], [2.438, 3.189, 11.841], [5.536, 8.555, 11.815], [-0.868, 5.887, 11.829], [2.204, 11.234, 11.874], [-3.991, 11.243, 11.85], [5.309, 5.886, 11.822], [1.548, 7.01, 11.867], [4.627, 12.36, 11.839], [-1.566, 12.356, 11.854], [7.732, 6.996, 11.873], [-3.069, 5.365, 12.638], [-0.026, 10.682, 12.671], [-0.023, -0.026, 12.678], [3.098, 5.37, 12.674], [3.088, 8.94, 12.827], [-3.115, 8.922, 12.736], [6.173, 3.562, 12.749], [0.001, 3.573, 12.783], [0.638, 5.706, 13.683], [3.649, 11.044, 13.755], [-2.544, 11.043, 13.72], [6.793, 5.671, 13.672], [0.964, 8.38, 13.679], [4.022, 13.703, 13.629], [4.042, 2.983, 13.676], [7.19, 8.356, 13.715], [-1.57, 7.381, 13.675], [1.511, 12.701, 13.674], [1.526, 2.012, 13.646], [4.648, 7.396, 13.638], [2.45, 6.767, 14.451], [-3.759, 6.732, 14.353], [-0.658, 12.095, 14.37], [-0.67, 1.36, 14.457], [5.362, 9.436, 14.285], [-0.995, 9.406, 14.374], [2.174, 14.737, 14.406], [2.221, 4.061, 14.357], [1.515, 10.556, 14.4], [-4.668, 10.609, 14.369], [4.695, 5.282, 14.292], [-1.453, 5.267, 14.29], [3.193, 8.942, 15.058], [-3.269, 8.91, 14.91], [6.04, 3.542, 14.935], [-0.0, 3.552, 15.001], [6.931, 20.977, 16.607], [7.781, 18.373, 16.788], [8.82, 15.786, 16.654], [9.684, 13.139, 16.411], [4.194, 21.188, 16.67], [5.003, 18.383, 16.54], [6.066, 15.804, 16.852], [7.014, 12.904, 16.699], [1.345, 20.915, 16.702], [2.261, 18.334, 16.993], [3.257, 15.728, 16.642], [4.109, 13.143, 16.532], [4.88, 10.431, 16.628], [-0.545, 18.379, 16.462], [0.512, 15.814, 16.703], [10.628, 18.372, 16.597], [11.487, 15.789, 16.951], [6.111, 23.63, 17.09], [7.943, 22.4, 19.138], [8.794, 19.751, 19.128], [9.666, 17.102, 19.145], [10.49, 14.373, 19.192], [5.154, 22.365, 19.209], [6.029, 19.736, 19.094], [6.905, 17.078, 19.174], [7.784, 14.381, 19.122], [8.61, 11.72, 19.089], [3.273, 19.765, 19.169], [4.162, 17.07, 19.145], [5.038, 14.376, 19.106], [5.899, 11.711, 19.126], [0.504, 19.739, 19.145], [1.382, 17.016, 19.194], [2.281, 14.385, 19.103], [3.16, 11.781, 19.148], [3.988, 9.053, 19.213], [6.989, 21.089, 21.592], [7.849, 18.41, 21.592], [8.708, 15.73, 21.592], [9.568, 13.051, 21.592], [4.239, 21.089, 21.592], [5.099, 18.41, 21.592], [5.958, 15.73, 21.592], [6.818, 13.051, 21.592], [1.489, 21.089, 21.592], [2.348, 18.41, 21.592], [3.208, 15.73, 21.592], [4.067, 13.051, 21.592], [4.927, 10.371, 21.592], [-0.402, 18.41, 21.592], [0.458, 15.73, 21.592], [10.599, 18.41, 21.592], [11.459, 15.73, 21.592], [6.13, 23.769, 21.592], [7.935, 22.429, 23.923], [8.794, 19.75, 23.923], [9.654, 17.07, 23.923], [10.513, 14.391, 23.923], [5.184, 22.429, 23.923], [6.044, 19.75, 23.923], [6.904, 17.07, 23.923], [7.763, 14.391, 23.923], [8.622, 11.711, 23.923], [3.294, 19.75, 23.923], [4.153, 17.07, 23.923], [5.013, 14.391, 23.923], [5.872, 11.711, 23.923], [0.543, 19.75, 23.923], [1.403, 17.07, 23.923], [2.262, 14.391, 23.923], [3.122, 11.711, 23.923], [3.981, 9.032, 23.923]]}, "structure_relaxed_by_DFT": {"cell_angstrom": [[9.282, 5.359, 0.0], [-6.188, 10.718, 0.0], [0.0, 0.0, 29.423]], "elements": ["Co", "Co", "Co", "Co", "Si", "Si", "Si", "Si", "Si", "Si", "Si", "Si", "Si", "Si", "Si", "Si", "Co", "Co", "Co", "Co", "Co", "Co", "Co", "Co", "Co", "Co", "Co", "Co", "Si", "Si", "Si", "Si", "Co", "Co", "Co", "Co", "Si", "Si", "Si", "Si", "Si", "Si", "Si", "Si", "Si", "Si", "Si", "Si", "Co", "Co", "Co", "Co", "Co", "Co", "Co", "Co", "Co", "Co", "Co", "Co", "Si", "Si", "Si", "Si", "Co", "Co", "Co", "Co", "Si", "Si", "Si", "Si", "Si", "Si", "Si", "Si", "Si", "Si", "Si", "Si", "Co", "Co", "Co", "Co", "Co", "Co", "Co", "Co", "Co", "Co", "Co", "Co", "Si", "Si", "Si", "Si", "Co", "Co", "Co", "Co", "Si", "Si", "Si", "Si", "Si", "Si", "Si", "Si", "Si", "Si", "Si", "Si", "Co", "Co", "Co", "Co", "Co", "Co", "Co", "Co", "Co", "Co", "Co", "Co", "Si", "Si", "Si", "Si", "Nb", "Nb", "Nb", "Nb", "Nb", "Nb", "Nb", "Nb", "Nb", "Nb", "Nb", "Nb", "Nb", "Nb", "Nb", "Nb", "Nb", "Nb", "Nb", "Nb", "Nb", "Nb", "Nb", "Nb", "Nb", "Nb", "Nb", "Nb", "Nb", "Nb", "Nb", "Nb", "Nb", "Nb", "Nb", "Nb", "Nb", "Nb", "Nb", "Nb", "Nb", "Nb", "Nb", "Nb", "Nb", "Nb", "Nb", "Nb", "Nb", "Nb", "Nb", "Nb", "Nb", "Nb", "Nb", "Nb", "Nb", "Nb", "Nb", "Nb", "Nb", "Nb", "Nb", "Nb", "Nb", "Nb", "Nb", "Nb", "Nb", "Nb", "Nb", "Nb"], "positions_angstrom": [[3.093, 8.931, 5.5], [-3.095, 8.931, 5.5], [-0.001, 14.29, 5.5], [-0.001, 3.572, 5.5], [0.61, 5.624, 5.999], [3.705, 10.983, 5.999], [-2.484, 10.983, 5.999], [6.799, 5.624, 5.999], [1.01, 8.434, 5.998], [4.104, 13.793, 5.998], [4.104, 3.075, 5.998], [7.198, 8.434, 5.998], [-1.623, 7.375, 5.998], [1.471, 12.734, 5.998], [1.471, 2.016, 5.998], [4.565, 7.375, 5.998], [2.399, 6.751, 6.777], [-3.79, 6.751, 6.777], [-0.695, 12.11, 6.777], [-0.695, 1.392, 6.777], [5.328, 9.419, 6.777], [-0.86, 9.419, 6.777], [2.234, 14.778, 6.777], [2.234, 4.06, 6.777], [1.554, 10.622, 6.778], [-4.635, 10.622, 6.778], [4.648, 5.263, 6.778], [-1.54, 5.263, 6.778], [3.093, 8.931, 7.635], [-3.095, 8.931, 7.635], [-0.001, 14.29, 7.635], [-0.001, 3.572, 7.635], [-0.001, 7.145, 7.872], [3.094, 12.504, 7.872], [-3.095, 12.504, 7.872], [6.188, 7.145, 7.872], [0.58, 9.276, 8.521], [3.674, 14.635, 8.521], [3.674, 3.917, 8.521], [6.769, 9.276, 8.521], [-2.137, 6.582, 8.521], [0.957, 11.942, 8.521], [0.957, 1.223, 8.521], [4.052, 6.582, 8.521], [1.555, 5.576, 8.521], [4.649, 10.935, 8.521], [-1.539, 10.935, 8.521], [7.743, 5.576, 8.521], [2.446, 10.347, 9.318], [-3.742, 10.347, 9.318], [5.541, 4.988, 9.318], [-0.648, 4.988, 9.318], [2.192, 7.663, 9.318], [-3.996, 7.663, 9.318], [-0.902, 13.022, 9.318], [-0.902, 2.304, 9.318], [4.643, 8.785, 9.318], [-1.545, 8.785, 9.318], [1.549, 14.144, 9.318], [1.549, 3.426, 9.318], [0.0, 7.146, 10.128], [3.094, 12.505, 10.128], [3.094, 1.786, 10.128], [6.188, 7.146, 10.128], [-3.094, 5.359, 10.363], [0.0, 10.718, 10.363], [0.0, 0.0, 10.363], [3.094, 5.359, 10.363], [3.677, 7.472, 11.07], [-2.503, 7.457, 11.054], [0.579, 12.808, 11.066], [0.579, 2.106, 11.071], [4.07, 10.181, 11.08], [-2.12, 10.184, 11.065], [7.167, 4.819, 11.06], [0.984, 4.821, 11.067], [1.531, 9.16, 11.079], [-4.669, 9.159, 11.057], [4.61, 3.793, 11.062], [-1.565, 3.794, 11.07], [-0.646, 8.547, 11.847], [2.435, 13.9, 11.857], [2.44, 3.195, 11.853], [5.54, 8.56, 11.828], [-0.876, 5.89, 11.838], [2.204, 11.242, 11.881], [-3.996, 11.251, 11.857], [5.299, 5.891, 11.826], [1.546, 7.01, 11.874], [4.632, 12.361, 11.843], [-1.573, 12.352, 11.869], [7.726, 6.995, 11.878], [-3.067, 5.368, 12.644], [-0.028, 10.686, 12.663], [-0.024, -0.016, 12.67], [3.099, 5.369, 12.666], [3.087, 8.944, 12.812], [-3.108, 8.928, 12.721], [6.171, 3.566, 12.727], [-0.006, 3.586, 12.776], [0.634, 5.686, 13.669], [3.645, 11.029, 13.766], [-2.55, 11.029, 13.732], [6.788, 5.65, 13.65], [0.977, 8.383, 13.677], [4.028, 13.714, 13.608], [4.041, 2.99, 13.681], [7.202, 8.362, 13.715], [-1.593, 7.398, 13.653], [1.488, 12.719, 13.654], [1.492, 2.016, 13.63], [4.625, 7.402, 13.622], [2.437, 6.732, 14.476], [-3.78, 6.727, 14.365], [-0.662, 12.082, 14.381], [-0.702, 1.327, 14.478], [5.374, 9.429, 14.307], [-0.975, 9.401, 14.372], [2.183, 14.745, 14.414], [2.218, 4.069, 14.371], [1.495, 10.59, 14.404], [-4.684, 10.623, 14.374], [4.693, 5.3, 14.302], [-1.459, 5.31, 14.324], [3.172, 8.94, 15.024], [-3.276, 8.909, 14.879], [6.046, 3.534, 14.897], [-0.005, 3.537, 14.98], [6.958, 20.975, 16.588], [7.79, 18.386, 16.749], [8.821, 15.782, 16.632], [9.693, 13.133, 16.409], [4.211, 21.171, 16.624], [5.035, 18.369, 16.491], [6.068, 15.794, 16.798], [6.999, 12.892, 16.648], [1.344, 20.916, 16.684], [2.254, 18.32, 16.963], [3.29, 15.715, 16.636], [4.102, 13.118, 16.521], [4.883, 10.424, 16.598], [-0.521, 18.382, 16.419], [0.538, 15.831, 16.626], [10.646, 18.366, 16.543], [11.483, 15.774, 16.902], [6.119, 23.603, 17.031], [7.954, 22.386, 19.085], [8.808, 19.754, 19.082], [9.651, 17.101, 19.082], [10.516, 14.39, 19.136], [5.174, 22.368, 19.153], [6.046, 19.726, 19.043], [6.901, 17.076, 19.123], [7.802, 14.37, 19.072], [8.606, 11.712, 19.043], [3.289, 19.775, 19.117], [4.166, 17.057, 19.086], [5.056, 14.374, 19.078], [5.9, 11.714, 19.069], [0.502, 19.749, 19.081], [1.409, 17.017, 19.145], [2.302, 14.368, 19.05], [3.133, 11.768, 19.106], [3.989, 9.056, 19.157], [6.995, 21.086, 21.478], [7.855, 18.407, 21.478], [8.714, 15.727, 21.478], [9.574, 13.048, 21.478], [4.245, 21.086, 21.478], [5.104, 18.407, 21.478], [5.964, 15.727, 21.478], [6.823, 13.048, 21.478], [1.495, 21.086, 21.478], [2.354, 18.407, 21.478], [3.214, 15.727, 21.478], [4.073, 13.048, 21.478], [4.933, 10.368, 21.478], [-0.396, 18.407, 21.478], [0.463, 15.727, 21.478], [10.605, 18.407, 21.478], [11.464, 15.727, 21.478], [6.136, 23.766, 21.478], [7.941, 22.426, 23.809], [8.8, 19.746, 23.809], [9.66, 17.067, 23.809], [10.519, 14.387, 23.809], [5.19, 22.426, 23.809], [6.05, 19.746, 23.809], [6.909, 17.067, 23.809], [7.769, 14.387, 23.809], [8.628, 11.708, 23.809], [3.3, 19.746, 23.809], [4.159, 17.067, 23.809], [5.018, 14.387, 23.809], [5.878, 11.708, 23.809], [0.549, 19.746, 23.809], [1.409, 17.067, 23.809], [2.268, 14.387, 23.809], [3.128, 11.708, 23.809], [3.987, 9.028, 23.809]]}, "notes_on_the_results": {"warnings": ["By PET-MAD's energies of known phases, these two would react, by 0.35 eV an atom. This is their contact before any new phase has grown."]}, "run_times": ["search of a film's placings with PET-MAD (200 atoms): 227 s on 16 vCPUs (AMD EPYC).", "r²SCAN+rVV10 relaxation of a slab, 5 runs (72 to 200 atoms): 64 to 861 s each on 16 vCPUs (AMD EPYC, Intel Xeon)."]}